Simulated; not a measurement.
{"material": "amorphous Hf₇₆Ti₁₄Zr₁₀ oxide", "family": "amorphous high-κ oxides", "design": {"base": "Hf", "second": "Ti", "second_percent": 14, "third": "Zr", "third_percent": 10, "fourth": null, "fourth_percent": 0, "nitrogen": 0}, "nominal_atomic_percent": {"Hf": 25.33, "O": 66.67, "Ti": 4.67, "Zr": 3.33}, "method": "One cell of this glass, which learned potentials quenched from the melt and DFT then relaxed. One cell's values scatter about the glass's. Springs kept the hot anions from pairing. So fast a quench leaves more disorder than a real glass has, and the composition may really crystallise or unmix. VASP then calculated the cells in r²SCAN+rVV10 at one k-point, without spin. A cell counts as relaxed if no force is over 0.15 eV/Å. A learned potential proposes how the ions follow a strain or a field, and directions in which it slides are pinned. That can leave one cell's modulus a fifth too high. The moduli are Voigt's averages, an upper bound. Neighbours are counted within 1.32 times the cation's usual distance to its three nearest anions, and their means are over the cations. The mean bond length averages each kind of bond's median. The formation energy is from the elements' crystals and molecules, whose runs had their own cutoff and k-meshes, with no correction. The electrons' responses are plain r²SCAN's. The spectrum is of independent electrons on a finer mesh, with the empty bands raised by HSE06's shift. Tauc's line is fitted where α is 30,000 to 200,000 per cm, and no gap is given where it ends well below the cells' lowest transitions. The index is at 633 nm, from ε∞ in a finite field, with that spectrum's dispersion.", "check_against_measurements": {"summary": "Against measurements on dense films and bulk glasses of oxides and oxynitrides, this method's mean error, and its root-mean-square error in a change, were: density 1% low and 5% (45 cases); Young's modulus 18% low and 21% (29 cases); index 1% high and 3% (34 cases); dielectric constant κ 3% low and 37% (76 cases); Tauc gap 13% low and 23% (31 cases, and 1 with no value). Over amorphous materials of all sorts, they were 1% high and 2% for 50 bond lengths, and 1% high and 13% for 53 coordination numbers. No formation energy or thermal conductivity was compared.", "properties": {"density": {"bar": "met", "least_change_taken_as_resolved": "12%"}, "Young's modulus": {"bar": "missed, with an error in a change of 21% (23% among films), against a bar of 11% and 64% for predicting no change", "least_change_taken_as_resolved": "26%"}, "refractive index": {"bar": "missed, with an error in a change of 4.1% among films, against a bar of 3.5% and 19% for predicting no change", "least_change_taken_as_resolved": "7%"}, "dielectric constant κ": {"bar": "missed, with an error in a change of 37% (45% among films), against a bar of 15% and 90% for predicting no change", "least_change_taken_as_resolved": "57%"}, "Tauc gap": {"bar": "missed, with an error in a change of 23%, against a bar of 9% and 39% for predicting no change", "least_change_taken_as_resolved": "26%"}, "mean bond length": {"bar": "missed, with an error in a change of 2.7% among films, against a bar of 2% and 22% for predicting no change", "least_change_taken_as_resolved": "4%"}, "mean coordination number": {"bar": "missed, with an error in a change of 13% (15% among films), against a bar of 10% and 69% for predicting no change", "least_change_taken_as_resolved": "17%"}}}, "atoms_in_the_cell": {"Hf": 25, "O": 66, "Ti": 5, "Zr": 3}, "density_g_per_cm3": 8.314, "youngs_modulus_gpa": 160.729, "mean_coordination": 6.182, "mean_bond_length_angstrom": 2.088, "formation_energy_ev_per_atom": -3.667, "static_dielectric_constant": 19.426, "refractive_index": 2.133, "tauc_gap_ev": 4.564, "bulk_modulus_gpa": 157.561, "shear_modulus_gpa": 60.425, "electronic_dielectric_constant": 4.402, "hse06_gap_between_levels_at_gamma_ev": 4.32, "failures": [], "structure_from_the_learned_potential": {"cubic_cell_side_angstrom": 10.653, "positions_angstrom": {"Hf": [[6.662, 2.863, 9.676], [3.894, 7.991, 7.621], [8.438, 8.49, 6.748], [4.575, 7.934, 1.39], [5.918, 6.604, 4.62], [2.899, 9.224, 3.913], [3.191, 4.699, 2.621], [6.131, 5.514, 7.773], [0.595, 0.824, 2.331], [1.315, 7.254, 1.352], [9.936, 8.863, 3.573], [7.976, 0.025, 1.562], [1.051, 9.653, 6.736], [6.425, 9.829, 4.231], [10.438, 6.556, 9.244], [1.631, 9.669, 10.007], [9.399, 3.437, 7.807], [3.374, 5.076, 9.885], [5.179, 0.078, 9.502], [0.084, 4.022, 3.369], [6.061, 2.348, 6.165], [2.437, 2.159, 4.821], [9.25, 1.452, 5.23], [8.324, 6.381, 1.717], [4.423, 0.938, 2.503]], "O": [[1.656, 0.78, 0.524], [10.342, 2.121, 6.731], [8.882, 2.919, 3.697], [4.576, 10.467, 4.3], [9.502, 1.086, 0.663], [1.33, 5.414, 2.35], [0.191, 10.441, 8.667], [0.747, 9.392, 2.077], [5.545, 9.131, 10.651], [2.757, 7.577, 2.783], [9.46, 0.258, 3.219], [2.821, 8.252, 0.198], [2.036, 0.743, 6.59], [7.685, 3.263, 0.638], [6.244, 3.269, 4.404], [5.03, 9.537, 7.961], [5.291, 6.985, 9.004], [10.318, 5.272, 7.593], [9.8, 4.974, 4.9], [8.755, 6.533, 10.336], [2.856, 3.115, 9.025], [4.514, 1.518, 0.472], [7.546, 4.227, 8.435], [7.793, 9.55, 8.364], [3.712, 2.727, 3.196], [7.199, 0.668, 5.401], [3.046, 8.754, 5.902], [6.548, 7.062, 0.978], [1.989, 4.102, 4.323], [2.916, 3.67, 0.793], [10.015, 7.295, 2.299], [4.266, 5.469, 4.187], [5.319, 8.103, 3.368], [4.202, 1.684, 5.902], [2.14, 8.787, 8.265], [1.361, 5.917, 10.299], [3.911, 5.956, 1.073], [9.462, 4.724, 1.803], [7.674, 7.019, 7.974], [7.274, 5.682, 3.328], [1.575, 6.356, 5.695], [5.413, 1.753, 8.223], [6.819, 8.35, 5.541], [10.122, 3.7, 9.739], [9.613, 10.14, 6.064], [8.08, 3.012, 6.154], [8.366, 9.311, 0.19], [3.141, 0.571, 9.137], [7.135, 5.495, 5.869], [7.907, 9.038, 2.934], [8.34, 1.884, 8.683], [4.821, 6.652, 6.366], [6.399, 0.615, 2.626], [5.259, 4.366, 9.555], [2.37, 0.583, 3.377], [0.955, 9.312, 4.684], [0.265, 8.232, 10.331], [5.027, 4.07, 6.785], [0.478, 1.976, 4.21], [9.432, 7.584, 5.088], [2.435, 3.278, 6.609], [3.863, 9.795, 1.953], [10.359, 7.814, 7.465], [3.05, 5.904, 8.03], [6.918, 0.796, 10.413], [0.42, 2.769, 1.755]], "Ti": [[9.514, 3.187, 0.665], [7.766, 4.197, 4.529], [3.283, 1.845, 7.566], [2.843, 2.077, 10.548], [10.517, 6.291, 6.001]], "Zr": [[3.206, 5.109, 6.085], [7.082, 7.907, 9.789], [8.989, 0.146, 9.374]]}}, "structure_relaxed_by_dft": {"cubic_cell_side_angstrom": 10.64, "positions_angstrom": {"Hf": [[6.663, 2.871, 9.672], [3.884, 7.982, 7.614], [8.422, 8.487, 6.745], [4.565, 7.93, 1.38], [5.924, 6.602, 4.613], [2.91, 9.212, 3.901], [3.195, 4.691, 2.623], [6.112, 5.503, 7.766], [0.591, 0.814, 2.333], [1.307, 7.243, 1.35], [9.92, 8.851, 3.577], [7.964, 0.023, 1.559], [1.046, 9.63, 6.72], [6.406, 9.814, 4.221], [10.431, 6.578, 9.226], [1.636, 9.668, 9.994], [9.385, 3.43, 7.784], [3.37, 5.084, 9.873], [5.179, 0.091, 9.496], [0.092, 4.026, 3.359], [6.065, 2.326, 6.177], [2.422, 2.149, 4.818], [9.235, 1.445, 5.209], [8.319, 6.372, 1.704], [4.415, 0.943, 2.498]], "O": [[1.654, 0.785, 0.527], [10.334, 2.114, 6.71], [8.866, 2.916, 3.676], [4.564, 10.478, 4.301], [9.499, 1.079, 0.67], [1.331, 5.406, 2.345], [0.195, 10.435, 8.66], [0.736, 9.385, 2.071], [5.544, 9.137, 0.008], [2.746, 7.566, 2.77], [9.44, 0.261, 3.223], [2.82, 8.241, 0.188], [2.025, 0.744, 6.577], [7.679, 3.266, 0.654], [6.231, 3.236, 4.401], [5.038, 9.513, 7.969], [5.26, 6.967, 9.016], [10.29, 5.273, 7.598], [9.799, 4.952, 4.901], [8.747, 6.529, 10.318], [2.853, 3.117, 9.011], [4.508, 1.519, 0.473], [7.535, 4.221, 8.415], [7.786, 9.542, 8.36], [3.709, 2.724, 3.2], [7.187, 0.657, 5.404], [3.048, 8.746, 5.895], [6.537, 7.06, 0.98], [1.991, 4.097, 4.314], [2.925, 3.667, 0.792], [10.003, 7.282, 2.302], [4.276, 5.464, 4.179], [5.283, 8.107, 3.376], [4.195, 1.676, 5.914], [2.133, 8.77, 8.255], [1.357, 5.909, 10.277], [3.906, 5.95, 1.074], [9.466, 4.725, 1.794], [7.649, 7.014, 7.956], [7.277, 5.679, 3.323], [1.569, 6.35, 5.692], [5.432, 1.761, 8.226], [6.82, 8.334, 5.527], [10.115, 3.652, 9.724], [9.603, 10.121, 6.046], [8.073, 3.005, 6.138], [8.364, 9.301, 0.189], [3.143, 0.562, 9.13], [7.116, 5.471, 5.857], [7.895, 9.015, 2.931], [8.315, 1.88, 8.654], [4.823, 6.646, 6.358], [6.384, 0.598, 2.622], [5.25, 4.357, 9.532], [2.375, 0.586, 3.367], [0.961, 9.312, 4.665], [0.262, 8.231, 10.323], [5.018, 4.055, 6.768], [0.473, 1.972, 4.201], [9.418, 7.569, 5.087], [2.435, 3.276, 6.592], [3.844, 9.781, 1.954], [10.346, 7.82, 7.457], [3.052, 5.89, 8.01], [6.923, 0.804, 10.409], [0.43, 2.765, 1.759]], "Ti": [[9.51, 3.174, 0.671], [7.741, 4.18, 4.512], [3.263, 1.845, 7.552], [2.83, 2.084, 10.534], [10.499, 6.275, 5.998]], "Zr": [[3.217, 5.104, 6.063], [7.066, 7.903, 9.773], [8.982, 0.157, 9.368]]}}, "run_times": ["melt and quench on the learned potential PET-MAD-S 1.6 (with VASP's single points, to correct its pressure), 6 runs (99 to 102 atoms): 4,741 to 9,711 s each on 4 vCPUs (AMD EPYC, Intel Xeon).", "r²SCAN+rVV10 relaxation in VASP, 6 runs (99 to 102 atoms): 493 to 1,578 s each on 16 vCPUs (AMD EPYC, Intel Xeon).", "r²SCAN response to a field in VASP, 4 runs (99 to 102 atoms): 1,211 to 1,875 s each on 16 vCPUs (AMD EPYC, Intel Xeon).", "r²SCAN+rVV10 force constants in VASP, 4 runs (99 to 102 atoms): 728 to 1,038 s each on 16 vCPUs (AMD EPYC, Intel Xeon).", "r²SCAN+rVV10 elastic constants in VASP, 6 runs (99 to 102 atoms): 1,044 to 2,282 s each on 16 vCPUs (AMD EPYC, Intel Xeon).", "HSE06 levels in VASP, 4 runs (99 to 102 atoms): 288 to 380 s each on 16 vCPUs (AMD EPYC).", "r²SCAN optical spectrum in VASP, 4 runs (99 to 102 atoms): 819 to 1,170 s each on 16 vCPUs (AMD EPYC)."]}